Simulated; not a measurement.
{"formula": "CoRhPd", "space_group": "Cmcm", "property": "magnetic ground state among collinear orders", "method": {"name": "r²SCAN", "program": "dft", "known_error": "On metals of V to Ni other than oxides and halides in our tests, it told rightly whether a magnet has a net moment or is an antiferromagnet in 82 of 96, made strong magnets' net moments 14% too large on average, and gave moments to 13 of 22 that have no magnetic order. Its competing phases and elements may have used any of our builds. Put on one zero, their energies agreed within 0.13 meV per atom in nine of ten, but about one magnetic run in fifty ended in another state."}, "notes": ["The moments are spins alone, and a site's is that within a sphere whose radius is about 0.4 of its atom's shortest bond.", "Moments that are too large can reverse the polarisation's sign, as they do in iron.", "r²SCAN puts the magnetic metals Cr, Fe and Co too low in energy beside many of their compounds, so one that has been made can seem unstable, most of all where that element is among its competing phases.", "In our tests r²SCAN made most magnetic metals' net moments too large, a few by over half. A weak moment can be several times too large, and even a large one may not be real."], "caution": "Some of these results are doubtful; see the notes after them.", "structure": {"cell": {"a": 2.68, "b": 15.226, "c": 3.955}, "sites": [["Co", "4c", 0, 0.0401, 0.25], ["Rh", "4c", 0, 0.3946, 0.25], ["Pd", "4c", 0, 0.205, 0.25]], "relaxed_in": "r²SCAN", "starting_structure": "a calculated one from the Alexandria database"}, "values": {"magnetic_order": "ferromagnetic", "kind_of_order_is_decided_in_this_method": false, "net_moment_μB_per_formula_unit": 3.47, "magnetisation_T": 1.0, "site_moments_μB": {"Co": 2.23, "Rh": 1.06, "Pd": 0.33}, "spin_polarisation_at_fermi_level_percent": -55, "list_of_orders": [{"order": "parallel spins", "energy_meV_per_magnetic_atom": 0}, {"order": "spins opposed in none of the Co–Co pairs at 2.32 Å, none at 2.68 Å, all of the Rh–Rh pairs at 5.01 Å and all of the Co–Rh pairs at 5.40 Å", "energy_meV_per_magnetic_atom": 2.3}, {"order": "spins opposed in none of the Co–Co pairs at 2.32 Å and all at 2.68 Å (no moment on Rh)", "energy_meV_per_magnetic_atom": 269}, {"order": "spins opposed in all of the Co–Co pairs at 2.32 Å, none at 2.68 Å, all of the Rh–Rh pairs at 5.01 Å and all of the Co–Rh pairs at 5.40 Å (0.4 μB on Rh)", "energy_meV_per_magnetic_atom": 420}]}, "ground_state": {"method": "r²SCAN", "program": "dft", "energy_above_hull_meV_per_atom": 20}, "notes_on_the_results": {"notes": ["By their coarse meshes of k-points, the list's energies can be several meV off.", "The polarisation is averaged over about 0.1 eV, and is negative since it favours the minority spin.", "The magnetic order is undecided, since the lowest states are too close to rank with confidence. One of them has opposed spins and no net moment, and the values are for another.", "This is the lowest state found from 22 collinear starts. The list's distances and energies, per Co, are from rougher runs with fewer k-points, on the structure relaxed from parallel spins. With the two compared states relaxed and with the full k-points, the best other state lies 2.1 meV per Co higher. The list leaves out further states, from +271 up.", "The ground state leaves out spin–orbit coupling, which is strong on Rh, and can change or remove the moments, and with them the order and any gap."]}}